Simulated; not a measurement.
{"formula": "Rb6MnI8", "space_group": "R-3", "property": "orbital make-up of the electronic states", "method": {"name": "r²SCAN+U+rVV10 (U = 1.7 eV on Mn), with Löwdin's projections of the states", "program": "our DFT code", "known_error": "In our tests on eleven compounds of Cr to Ni, VASP's U, which acts on other orbitals than our DFT code's, gave the d states 1 to 9 points more of the valence edge, in one made the lowest empty state another band's, and moved the d states' centre up by up to 0.4 eV and the anion's p down by up to 0.6 in the five where those were compared, while another choice of orbitals often changes a share by 10 to 60% of itself."}, "notes": ["Our DFT code projects the states on free atoms' orbitals, made orthogonal by Löwdin's method, and our own script averages over energy, so counts and shares are approximate.", "A shell's centre is the mean energy of the middle 80% of its filled states, over all its element's atoms, and its marks are the means around their 10% and 90% points. Its count includes its share of the bonds, so a formally empty shell has one too.", "Energies are from the valence-band top, and states are counted down to −12 eV, or −17 for Rb 4p and I 5p. A shell may have gaps between its marks, so its centre is a mean and needn't be a level. Weight in a distant band can pull a mark far out, and the centre too.", "The U lowers the filled states of the shell that it acts on and raises the empty ones, so these figures depend on its size.", "The shares of the highest filled and the lowest empty state are means over any states that are degenerate with them. Those within 0.3 eV can differ, since a flatter band nearby can outweigh that state.", "These states are calculated without spin–orbit coupling, which would split I 5p and Rb 4p.", "The remaining notes are on the crystal's structure and ground state.", "In our tests on five chlorides and bromides, the gap in r²SCAN with a U was up to 1.5 eV too narrow.", "With spin–orbit coupling a gap in r²SCAN+U+rVV10 is usually too narrow, so it needn't be nearer the real one than the gap without.", "r²SCAN+U+rVV10 can choose the wrong magnetic order, or give one to a crystal that really has none."], "caution": "Some of these results are doubtful; see the notes after them.", "structure": {"cell": {"a": 10.521, "c": 20.816}, "sites": [["Rb", "18f", 0.0186, 0.4067, 0.9197], ["Mn", "3a", 0, 0, 0], ["I", "6c", 0, 0, 0.3457], ["I", "18f", 0.0085, 0.2355, 0.082]], "relaxed_in": "r²SCAN+U+rVV10 (U = 1.7 eV on Mn)", "starting_structure": "a calculated one from the Alexandria database"}, "values": {"filled_shells": {"Rb 4p": {"electrons_per_atom": 6.0, "centre_eV": -9.83, "lower_mark_eV": -10.0, "upper_mark_eV": -9.7}, "Mn 3d": {"electrons_per_atom": 5.2, "centre_eV": -3.53, "lower_mark_eV": -3.7, "upper_mark_eV": -1.9}, "I 5p": {"electrons_per_atom": 5.7, "centre_eV": -0.86, "lower_mark_eV": -2.0, "upper_mark_eV": -0.1}}, "shares_within_0.3_eV_of_the_valence_band_top_percent": {"I 5p": 96, "Mn 3d": 2, "the rest": 2}, "shares_within_0.3_eV_of_the_conduction_band_bottom_percent": {"Mn 3d": 28, "I 5p": 11, "the rest": 60}, "shares_of_the_highest_filled_state_percent": {"I 5p": 93, "Mn 3d": 5, "the rest": 1}, "shares_of_the_lowest_empty_state_percent": {"I 5p": 8, "the rest": 92}, "other_spins_edge_below_the_valence_band_top_eV": 0.03, "other_spins_edge_above_the_conduction_band_bottom_eV": 0.3, "top_and_bottom_have_opposite_spins": false}, "ground_state": {"method": "r²SCAN+U+rVV10", "program": "our DFT code", "energy_above_hull_meV_per_atom": 31, "magnetic_order": "ferromagnetic", "kind_of_order_is_decided_in_this_method": false}, "notes_on_the_results": {"notes": ["The highest energy at which Rb 4p holds most of the states is −9.60 eV, and the next band begins 5.85 eV above that.", "The rest of the states lies in shells that aren't named, such as most elements' outer s, or in no orbital, as between the atoms. At the conduction-band bottom it is so large that the named shells are a poor description. Most metals' empty p shells aren't projected on, so their neighbours' counts and shares take in part of that weight.", "The remaining notes are on the crystal's structure and ground state.", "The magnetic order is undecided, since the lowest states are too close to rank with confidence. The spins lie 9.2 Å or more apart and hardly couple, so they would be paramagnetic at all but the lowest temperatures.", "The gap depends on the order: in r²SCAN+U+rVV10 and on the same k-points, another state, with opposed spins and no net moment, has a gap that is 0.12 eV wider."]}, "run_times": {"this_property": ["Our DFT code, r²SCAN+U+rVV10 single point with density of states (15 atoms, 3×3×3 k-mesh, 7×7×7 k-mesh for the density of states, spin-polarised): 2.3 min on 16 vCPUs (Intel Xeon)."]}}